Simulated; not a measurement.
{"formula": "BiMn2O5", "space_group": "Pbam", "property": "electric field gradients and quadrupole couplings", "method": {"name": "r²SCAN+U (U = 1.7 eV on Mn)", "program": "dft", "known_error": "In our tests on 74 crystals, none a known magnet or with a U, 83 quadrupole couplings lay typically 10% from the measured ones, but small ones can be far off, and in four salts with nearly degenerate d orbitals Fe's Mössbauer splittings were mostly 1.6 to 3 times too large."}, "notes": ["The gradients are for atoms at rest. Vzz is the tensor's principal value of largest size. A coupling is the size of eQVzz/h, for the isotope's tabulated quadrupole moment Q (Stone, IAEA, INDC(NDS)-0833, 2021, and for Bi arXiv:2503.19488). A site's number counts its element's sites in the structure's order. The gradients are calculated with harder PAW data than usual, which can change the gradients at elements other than Bi by about a tenth.", "Spin–orbit coupling is left out, which can move the gradients at and beside Bi. In our tests it moved some heavy elements' by next to nothing, and Bi's in Bi₂Se₃ by over half.", "The remaining notes are on the crystal's structure and ground state.", "In our tests on oxides, the gap in r²SCAN with a U missed measured ones by 0.5 eV on average, and was about as often too wide as too narrow.", "r²SCAN+U can choose the wrong magnetic order, or give one to a crystal that really has none."], "caution": "The crystal's structure or ground state is in some doubt; see the notes after the results.", "structure": {"cell": {"a": 7.562, "b": 8.555, "c": 5.785}, "sites": [["Bi", "4g", 0.158, 0.3348, 0], ["Mn", "4e", 0, 0, 0.259], ["Mn", "4h", 0.0927, 0.6503, 0.5], ["O", "4f", 0, 0.5, 0.2859], ["O", "4g", 0.1543, 0.0561, 0], ["O", "4h", 0.1448, 0.0727, 0.5], ["O", "8i", 0.1128, 0.8004, 0.2531]], "relaxed_in": "r²SCAN+U (U = 1.7 eV on Mn)", "starting_structure": "a measured one from the Crystallography Open Database"}, "values": {"sites": {"Bi": {"Vzz_1e21_V_per_m2": -14.8, "asymmetry": 0.19, "Vzz_axis": "at 40° to its shortest bond (to O)", "isotope": "209Bi", "quadrupole_coupling_size_MHz": 151, "highest_NQR_line_MHz": 25.0}, "Mn1": {"Vzz_1e21_V_per_m2": 1.69, "asymmetry": 0.73, "isotope": "55Mn", "quadrupole_coupling_size_MHz": 13.5, "highest_NQR_line_MHz": 3.73}, "Mn2": {"Vzz_1e21_V_per_m2": -1.19, "asymmetry": 0.09, "isotope": "55Mn", "quadrupole_coupling_size_MHz": 9.48, "highest_NQR_line_MHz": 2.84}, "O1": {"Vzz_1e21_V_per_m2": -3.18, "asymmetry": 0.08, "isotope": "17O", "quadrupole_coupling_size_MHz": 1.97, "highest_NQR_line_MHz": 0.59}, "O2": {"Vzz_1e21_V_per_m2": 2.69, "asymmetry": 0.28, "isotope": "17O", "quadrupole_coupling_size_MHz": 1.67, "highest_NQR_line_MHz": 0.493}, "O3": {"Vzz_1e21_V_per_m2": -10.7, "asymmetry": 0.04, "isotope": "17O", "quadrupole_coupling_size_MHz": 6.62, "highest_NQR_line_MHz": 1.99}, "O4": {"Vzz_1e21_V_per_m2": -6.49, "asymmetry": 0.45, "isotope": "17O", "quadrupole_coupling_size_MHz": 4.02, "highest_NQR_line_MHz": 1.16}}}, "ground_state": {"method": "r²SCAN+U", "program": "dft", "energy_above_hull_meV_per_atom": 0, "magnetic_order": "antiferromagnetic"}, "notes_on_the_results": {"notes": ["By Löwdin's projections, Bi's p orbital along the axis of Vzz holds 0.54 electrons, and the two across it 0.51 each on average. These counts move charge from anions to cations, so they compare only between sites with like neighbours, and to about 0.03 electron. In our tests an imbalance of under 0.2 electron followed the gradient poorly.", "The gradients are those of the magnetic state, whose order, uneven filling of the orbitals or slight distortion can give a site a gradient or an asymmetry that the structure's symmetry forbids. Where it makes a site's atoms differ, the largest is given. Vzz runs from −1.19 to −0.92 at Mn2, from +2.60 to +2.69 at O2 and from −6.49 to −6.09 at O4. An NQR line leaves out the hyperfine field of that order, which would split it.", "The remaining notes are on the crystal's structure and ground state.", "An atom of Mn has a shortest bond of 1.88 Å, against 1.73 in the starting structure. So it may have ended in a higher spin state than the real crystal's, and then the structure, moments and gap aren't the real one's.", "The electrons with a U may settle in several states, and this is the lowest that a search found in this cell."]}, "run_times": {"this_property": ["r²SCAN+U single point with electric field gradients (64 atoms, 60 k-points, spin-polarised, 800 eV cutoff): 12 min on 16 vCPUs (AMD EPYC).", "r²SCAN+U single point (64 atoms, 60 k-points, spin-polarised): 2.7 min on 16 vCPUs (AMD EPYC).", "Together these used 3.8 vCPU-hours."]}}